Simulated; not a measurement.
{"formula": "Zr3Al", "space_group": "Pm-3m", "property": "the elastic constants, and the bulk, shear and Young's moduli", "method": {"name": "small strains, starting from the crystal as relaxed in PBE", "program": "our DFT code", "run_in": "PBE", "as_run": ["Our DFT code strained the relaxed crystal, in PBE."], "in_general": "The cell is strained slightly along each independent direction, its atoms are relaxed, and the elastic constants are read from the stresses, in the ground state's own method and magnetic order. The moduli are Hill's means for a dense polycrystal at 0 K. They say how a perfect crystal gives at first, and nothing of when it yields or breaks. Our DFT code, VASP or ABINIT gives the forces and stresses, and our own scripts fit the constants to them. Outside our DFT code they also relax the atoms, and they correct VASP's stress for its cutoff."}, "notes": ["Our DFT code strained the relaxed crystal, in PBE."], "values": {"bulk_modulus_in_GPa": 100, "shear_modulus_in_GPa": 55, "Young's_modulus_in_GPa": 140}, "structure": {"cell": {"a": 4.38}, "sites": [["Zr", "3c", 0, 0.5, 0.5], ["Al", "1a", 0, 0, 0]], "relaxed_in": "PBE", "starting_structure": "a calculated one from the Materials Project"}, "notes_on_the_results": {"notes": ["Elastic constants in GPa (atoms relaxed under strains of about 2%): C₁₁ = 148, C₁₂ = 76.1, C₄₄ = 74.1.", "A polycrystal, by Hill's mean: bulk modulus 100 GPa, shear modulus 55.4 GPa, Young's modulus 140 GPa, Poisson's ratio 0.27."]}, "run_times": {"this_calculation": ["Our DFT code, PBE relaxation in a fixed cell for the elastic constants, 2 runs (4 atoms, 17×17×17 k-mesh, 1 step): 7 to 11 s each on 16 vCPUs (Intel Xeon)."]}}